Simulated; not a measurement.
{"formula": "Pb2MgO2Cl2", "space_group": "C2/m", "property": "electric field gradients and quadrupole couplings", "method": {"name": "r²SCAN+rVV10", "program": "dft", "known_error": "In our tests on 74 crystals, 83 quadrupole couplings of various elements lay typically 10% from the measured ones, and within 25% four times in five, though small ones can be far off."}, "notes": ["The gradients are for atoms at rest. Vzz is the tensor's principal value of largest size. A coupling is the size of eQVzz/h, for the isotope's tabulated quadrupole moment Q (Stone, IAEA, INDC(NDS)-0833, 2021).", "Spin–orbit coupling is left out, which can move the gradients at and beside Pb. In our tests it moved some heavy elements' by next to nothing, and Bi's in Bi₂Se₃ by over half.", "We haven't compared a gradient at Pb with measurement, so the known error doesn't cover it.", "The remaining notes are on the crystal's structure and ground state.", "The gap in r²SCAN+rVV10 is typically 20 to 30% too narrow, by our tests.", "With spin–orbit coupling a gap in r²SCAN+rVV10 is usually too narrow, so it needn't be nearer the real one than the gap without."], "caution": "Some of these results are doubtful; see the notes after them.", "structure": {"cell": {"a": 11.934, "b": 3.697, "c": 7.618, "beta": 123.3}, "sites": [["Pb", "4i", 0.1852, 0, 0.7598], ["Mg", "2a", 0, 0, 0], ["O", "4i", 0.1839, 0, 0.0614], ["Cl", "4i", 0.4342, 0, 0.7222]], "relaxed_in": "r²SCAN+rVV10", "starting_structure": "a calculated one from the Open Quantum Materials Database"}, "values": {"sites": {"Pb": {"Vzz_1e21_V_per_m2": -34.0, "asymmetry": 0.88}, "Mg": {"Vzz_1e21_V_per_m2": -4.65, "asymmetry": 0.01, "isotope": "25Mg", "quadrupole_coupling_size_MHz": 22.4, "highest_NQR_line_MHz": 6.72}, "O": {"Vzz_1e21_V_per_m2": -2.4, "asymmetry": 0.49, "isotope": "17O", "quadrupole_coupling_size_MHz": 1.49, "highest_NQR_line_MHz": 0.427}, "Cl": {"Vzz_1e21_V_per_m2": -1.48, "asymmetry": 0.83, "Vzz_axis": "at 67° to its shortest bond (to Mg)", "isotope": "35Cl", "quadrupole_coupling_size_MHz": 2.93, "highest_NQR_line_MHz": 1.62}}}, "ground_state": {"method": "r²SCAN+rVV10", "program": "dft", "energy_above_hull_meV_per_atom": 50, "magnetic_order": "none"}, "notes_on_the_results": {"notes": ["By Löwdin's projections, Cl's p orbital along the axis of Vzz holds 1.88 electrons, and the two across it 1.88 each on average. These counts move charge from anions to cations, so they compare only between sites with like neighbours, and to about 0.03 electron. In our tests an imbalance of under 0.2 electron followed the gradient poorly.", "Where the asymmetry is near 1, Vzz's sign and axis say little."]}, "run_times": {"this_property": ["r²SCAN+rVV10 single point with electric field gradients (7 atoms, 288 k-points): 24 s on 4 vCPUs (Intel Xeon).", "r²SCAN+rVV10 single point (7 atoms, 288 k-points): 38 s on 4 vCPUs (Intel Xeon).", "Together these used 4.1 vCPU-minutes."]}}